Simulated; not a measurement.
{"material": "amorphous Co₅₅Fe₃₁B₁₄", "nominal_atomic_percent": {"B": 14.0, "Co": 55.0, "Fe": 31.0}, "how_its_cells_were_made": "The learned potential PET-OMat-S 1.0 cooled 4 melts of about 100 atoms (starting temperature 2600 to 2800 K) at 71 to 76 K/ps, with its pressure corrected to DFT's, to 45% of their starting temperature, and then to 300 K in a few ps. VASP, in r²SCAN at one k-point, with collinear spin from a ferromagnetic start, then relaxed each glass's atoms and volume at 0 K. So fast a quench leaves more disorder than a real glass has, and the composition may really crystallise or unmix.", "cell": "Number 2 of 4. One cell's values scatter about the glass's.", "atoms_in_the_cell": {"B": 14, "Co": 56, "Fe": 31}, "structure": {"method": "A learned potential's quench, relaxed in r²SCAN by VASP.", "cubic_cell_side_angstrom": 10.197, "positions_angstrom": {"B": [[7.07, 1.32, 8.12], [9.45, 3.64, 3.75], [4.17, 7.29, 3.15], [3.24, 10.11, 2.03], [4.44, 2.9, 9.03], [0.71, 6.82, 2.67], [0.9, 0.02, 4.45], [5.32, 4.33, 6.17], [2.31, 7.52, 5.55], [2.38, 1.23, 7.26], [1.86, 4.1, 6.07], [4.4, 9.77, 4.92], [7.76, 7.56, 4.9], [8.08, 0.69, 3.94]], "Co": [[8.98, 7.26, 3.24], [8.59, 5.22, 9.94], [4.87, 5.35, 4.21], [1.0, 8.6, 1.76], [5.72, 2.54, 7.29], [8.93, 9.4, 5.25], [6.31, 9.63, 8.58], [3.31, 3.14, 7.34], [10.02, 8.9, 9.43], [5.95, 1.69, 9.85], [1.56, 0.92, 2.71], [7.4, 5.72, 7.91], [0.46, 8.29, 6.9], [7.86, 7.88, 7.02], [4.58, 5.96, 1.7], [2.14, 2.17, 9.38], [0.26, 5.47, 4.02], [4.44, 9.37, 7.06], [8.27, 1.0, 9.74], [4.96, 9.19, 3.01], [7.32, 3.45, 8.84], [9.9, 6.89, 0.77], [0.74, 4.94, 9.9], [4.28, 7.73, 5.16], [10.03, 3.83, 5.65], [2.9, 7.53, 7.48], [1.41, 3.11, 1.25], [9.66, 4.7, 1.91], [6.01, 0.76, 4.1], [0.94, 2.9, 7.54], [6.25, 5.74, 9.98], [7.36, 9.06, 3.36], [5.02, 4.76, 8.15], [1.12, 6.02, 6.18], [5.73, 3.03, 4.7], [9.48, 4.53, 7.81], [4.26, 1.29, 5.99], [1.96, 5.73, 1.56], [7.48, 4.0, 6.23], [5.26, 3.83, 0.43], [0.34, 0.89, 8.73], [2.07, 9.62, 8.17], [5.44, 7.29, 7.77], [6.36, 6.24, 5.84], [6.04, 8.09, 1.01], [7.41, 1.28, 5.92], [9.78, 1.65, 4.48], [6.27, 4.52, 2.5], [4.93, 10.18, 0.8], [2.08, 5.17, 8.11], [4.06, 0.95, 8.57], [9.63, 9.89, 3.0], [9.02, 6.2, 5.93], [1.87, 2.0, 5.43], [7.67, 2.68, 3.55], [3.42, 8.09, 1.36]], "Fe": [[3.66, 3.89, 2.5], [4.11, 8.75, 9.32], [0.33, 0.55, 6.48], [2.57, 6.11, 3.87], [7.61, 6.3, 1.6], [3.51, 1.85, 1.03], [7.91, 5.16, 4.09], [7.58, 3.27, 0.98], [1.38, 3.43, 3.56], [3.07, 4.26, 10.12], [9.79, 6.74, 8.39], [2.27, 10.02, 0.19], [3.62, 5.61, 6.31], [0.03, 0.55, 0.82], [3.54, 3.57, 4.93], [7.26, 0.59, 1.72], [3.95, 6.41, 9.64], [5.6, 2.19, 2.24], [1.74, 7.46, 9.68], [9.74, 2.93, 9.82], [0.61, 7.97, 4.51], [6.23, 7.1, 3.48], [2.43, 9.67, 5.79], [3.68, 1.33, 3.66], [8.54, 9.94, 7.67], [8.86, 2.26, 7.41], [6.34, 9.03, 5.67], [9.53, 2.24, 2.17], [7.64, 7.71, 9.42], [8.54, 8.8, 1.17], [2.66, 8.84, 3.62]]}}, "density": {"method": "The volume that VASP's r²SCAN gave after the learned potential's quench.", "known_error": "Against 31 measured amorphous metals it was 3% high on average, and its root-mean-square error in a change was 9%.", "g_per_cm3": 8.12}}